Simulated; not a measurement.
{"formula": "YCo2CP", "space_group": "Cmcm", "property": "magnetic moments under pressure", "method": {"name": "r²SCAN, from cells of slightly less and more volume with the shape and atoms relaxed, at 0 K", "program": "dft", "known_error": "In our tests of r²SCAN on three strongly magnetic metals, the net moment's fall with pressure was within 12% of the measured one in two of them, but three times too small in YFe₂, and in 29 crystals whose d ln m/d ln V was 1 or more, another meta-GGA found no magnetic order in half, and typically differed by a factor of two in the rest."}, "notes": ["The remaining notes are on the crystal's structure and ground state.", "r²SCAN puts the magnetic metals Cr, Fe and Co too low in energy beside many of their compounds, so one that has been made can seem unstable, most of all where that element is among its competing phases."], "caution": "The crystal's structure or ground state is in some doubt; see the notes after the results.", "structure": {"cell": {"a": 3.659, "b": 10.411, "c": 6.585}, "sites": [["Y", "4c", 0, 0.4542, 0.25], ["Co", "8f", 0, 0.1664, 0.0552], ["C", "4a", 0, 0, 0], ["P", "4c", 0, 0.7301, 0.25]], "relaxed_in": "r²SCAN", "starting_structure": "a calculated one, made by putting other elements into a structure from the Materials Project or the Crystallography Open Database and relaxing it with the learned potential PET-OMat"}, "values": {"log_moment_slope_with_log_volume": 8.83, "hydrostatic_bulk_modulus_GPa": 172}, "ground_state": {"method": "r²SCAN", "program": "dft", "energy_above_hull_meV_per_atom": 110, "magnetic_order": "antiferromagnetic"}, "notes_on_the_results": {"notes": ["With 2% less and more volume (steps of 0.02 in ln V), and the shape and atoms relaxed, in the same magnetic order, the pressure changes by +3.62 and −3.28 GPa, which is a bulk modulus of 172 GPa. Each 1% of volume changes a by 0.33%, b by 0.34% and c by 0.33%.", "The integral of the spin density's size, which is 0.24 μB per atom, changes by −18.95% when squeezed and by +16.35% when stretched, so d ln m/d ln V is 8.83.", "The remaining notes are on the crystal's structure and ground state.", "DFT often gives a metal weak moments that the real one lacks, so this one's may not be real."]}, "run_times": {"this_property": ["r²SCAN relaxation in a fixed cell, 6 runs (20 atoms, 352 k-points, spin-polarised): from 39 s (3 steps) to 2.2 min (4 steps) on 16 vCPUs, summing to 6.5 min."]}}